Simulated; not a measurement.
{"formula": "AgTe2Se4", "space_group": "P-1", "property": "surface energy and work function", "of": {"face": "(0 0 1)", "termination": "half a plane of AgTe, with Se at 1.47 Å beneath it as cut"}, "method": {"name": "r²SCAN+rVV10 on a slab", "program": "dft"}, "notes": ["The cut leaves half of one plane on each side, and a face that ends in a whole plane can have very different values.", "The cut breaks 10.7 Ag–Se (2.64 to 2.90 Å) and 10.7 Te–Se (2.81 to 2.87 Å) bonds per nm², for the two new faces together.", "The slab is bare and stoichiometric. A learned potential (PET-OMat) chose its cut and starting positions, from which r²SCAN+rVV10 relaxed it.", "The values leave out spin–orbit coupling."], "caution": "Some of these results are doubtful; see the notes after them.", "structure": {"cell": {"a": 4.094, "b": 6.833, "c": 7.122, "alpha": 71.03, "beta": 84.17, "gamma": 88.77}, "sites": [["Ag", "1a", 0, 0, 0], ["Te", "1e", 0.5, 0.5, 0], ["Te", "1g", 0, 0.5, 0.5], ["Se", "2i", 0.0303, 0.7393, 0.7496], ["Se", "2i", 0.4412, 0.7758, 0.2198]], "relaxed_in": "r²SCAN+rVV10", "starting_structure": "a calculated one from the Alexandria database", "slab": {"atoms": 28, "thickness_A": 13.4, "surface_cell": {"a": 7.89, "b": 8.19, "gamma": 60.0}}}, "values": {"surface_energy_J_per_m2": null, "work_function_eV": null}, "ground_state": {"method": "r²SCAN+rVV10", "program": "dft", "energy_above_hull_meV_per_atom": 65, "magnetic_order": "none"}, "notes_on_the_results": {"notes": ["More than 3.5 Å below the face, neighbouring atoms move 0.5 Å against each other as the slab relaxes, so it may no longer be a piece of this crystal. So its figures are unreliable, and none is given as a value."], "on_the_method": {"known_error": "None applies, since it gives no value."}}, "run_times": {"this_property": ["The learned potential PET-OMat, first guess at the structure, which DFT may not use (7 atoms): 14 s on 4 vCPUs (AMD EPYC).", "The learned potential PET-OMat, screening and relaxations of candidate slabs, 3 runs (at most 112 atoms): from 44 s (1 face) to 7.6 min (16 faces) on 16 vCPUs (AMD EPYC), summing to 10 min.", "r²SCAN+rVV10 relaxation in a fixed cell, 4 runs (cell with vacuum): from 90 s (28 atoms, 25 k-points, 16 steps) to 4.5 min (56 atoms, 15 k-points, 17 steps) on 16 vCPUs (AMD EPYC), summing to 9.7 min.", "r²SCAN+rVV10 single point, 8 runs: from 37 s (28 atoms, 49 k-points, cell with vacuum) to 77 s (56 atoms, 28 k-points, cell with vacuum) on 16 vCPUs (AMD EPYC), summing to 6.8 min.", "r²SCAN+rVV10 single point with band energies (28 atoms, 56 k-points, bands at 20 k-points, cell with vacuum): 54 s on 16 vCPUs (AMD EPYC).", "Together these used 7.3 vCPU-hours.", "These runs were for 4 cuts of its faces together."]}}